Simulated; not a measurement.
{"formula": "CaTiRuO6", "space_group": "P-3", "property": "plasma frequency and Fermi velocity", "method": {"name": "r²SCAN", "program": "The DFT code and BoltzTraP2 26.3.1", "known_error": "In our tests on 28 metals, its plasma frequencies missed the measured ones by 13% in the median and were mostly too high, most of all in the magnets Fe and FeSn, at 1.7 and 2.6 times the measured."}, "notes": ["BoltzTraP2 interpolated the bands from 1298 irreducible k-points. The sums over the Fermi surface are at 300 K, without spin–orbit coupling. The plasma frequency is Drude's, unscreened. All electrons are taken to have one mean free path λ, which isn't calculated. Correlations that make electrons heavier are left out.", "These are the figures of the magnetic order that is given, and can change much with that order.", "The remaining notes are on the crystal's structure and ground state.", "Without a U, r²SCAN can turn an insulating oxide or halide with moments into a metal.", "r²SCAN can give a metal moments that are too large, or that the real one lacks, and can choose the wrong order."], "caution": "The crystal's structure or ground state is in some doubt; see the notes after the results.", "values": {"plasma_frequency_eV": 0.62, "rms_fermi_velocity_1e5_m_per_s": 0.63, "resistivity_times_mean_free_path_1e-16_ohm_m2": 88.0, "lowest_plasma_frequency_eV": 0.6, "highest_plasma_frequency_eV": 0.63, "resistivity_times_mean_free_path_along_best_axis_1e-16_ohm_m2": 83.5, "resistivity_times_mean_free_path_along_worst_axis_1e-16_ohm_m2": 90.5, "spin_polarisation_of_current_percent": 100}, "structure": {"cell": {"a": 5.101, "c": 9.966}, "sites": [["Ca", "1a", 0, 0, 0], ["Ca", "1b", 0, 0, 0.5], ["Ti", "2d", "1/3", "2/3", 0.2363], ["Ru", "2d", "1/3", "2/3", 0.7396], ["O", "6g", 0.005, 0.3742, 0.6414], ["O", "6g", 0.0076, 0.6371, 0.8541]], "relaxed_in": "r²SCAN", "starting_structure": "a calculated one from the Alexandria database"}, "ground_state": {"method": "r²SCAN", "program": "dft", "energy_above_hull_meV_per_atom": 75, "magnetic_order": "ferromagnetic"}, "notes_on_the_results": {"notes": ["The plasma frequency is 0.63 eV in the ab plane and 0.60 along c, with a root mean square of 0.62.", "The resistivity times λ is 90.5 × 10⁻¹⁶ Ω m² in the ab plane and 83.5 along c, with a harmonic mean of 88.0.", "The mean plasma frequency is 0.62 eV for the majority spin and 0.00 eV for the minority spin, which add in squares. In these sums the two spins have 0.45 and 0.00 states per eV and atom. With one relaxation time, the current's spin polarisation is 100%, in favour of the majority spin.", "The remaining notes are on the crystal's structure and ground state.", "The crystal's relaxation began in space group P-31c with 18 atoms in the primitive cell, and didn't keep that symmetry.", "The ground state's Fermi level lies about 0.3 eV below a gap of about 0.6 eV, with 2 holes between them for every 18 atoms.", "The ground state leaves out spin–orbit coupling, which is strong on Ru, and can change or remove the moments, and with them the order and any gap."]}, "run_times": {"this_property": ["r²SCAN single point with band energies, 7 runs (18 atoms, 480 k-points, spin-polarised): from 59 s (bands at 320 k-points) to 98 s (bands at 432 k-points) on 16 vCPUs (AMD EPYC), summing to 9.3 min.", "BoltzTraP2, band interpolation and Boltzmann transport, 3 runs (18 atoms, 6 bands): from 5 s (181 irreducible k-points) to 10 s (1,298 irreducible k-points) on 4 vCPUs (AMD EPYC), summing to 20 s.", "Together these used 2.5 vCPU-hours."]}}